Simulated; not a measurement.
{"material": "amorphous SiO₂/largely crystalline HfO₂ with an oxide layer of 50% Mo and 50% Pr", "family": "dipole layers between amorphous silica and largely crystalline hafnia", "design": {"dopant": "Pr", "codopant": "Mo", "share": 50}, "added_cations_1e14_per_cm2": {"Mo": 3.63, "Pr": 3.63}, "method": "Learned potentials made this structure. NEP89 quenched the two films, and PET-MAD relaxed them, and then, with every mass set to 25 u, melted the middle of the stack at 5000 K, held it at 3200 K for 4.5 ps, cooled it to 1400 K in 9 ps and then to 100 K, and relaxed it. r²SCAN in our DFT code at 500 eV (PAW, Γ point, dipole correction) then relaxed it for up to 12 steps, towards 0.12 eV/Å. Atoms tagged 0 stayed where the potentials put them, and those tagged 2 moved as one body. The undoped stacks' and crystalline oxides' values were calculated beforehand in our DFT code, with the same PAW files. A threshold shift is the vacuum step of a blank, which is the same stack with a layer of HfO₂, less this stack's. The learned potential is poor for open 4f shells, so it melted La in place of Pr, and only the DFT relaxation tells the two apart. There Pr is trivalent, with its 4f electrons held in the core, so their levels are left out of the gap.", "check_against_measurements": "This method missed its check: for six elements, differences between mean shifts were 0.32 V off, where 0.25 was allowed and predicting no change gives 0.44. That supports a large change's direction, and not its size. The other quantities are unchecked. No measured shift was compared for Mo. No measured shift was compared for Pr.", "limits": "There is no silicon channel, gate metal or fixed charge, and the layer was put at the interface by hand. The potentials have no explicit long-range electrostatics. PET-MAD's energies favour large dipoles more than r²SCAN's do, so it probably exaggerates differences between layers. The slab's free faces can set its gap. The melt's height is fixed by an assumed volume for each oxide, which the added thickness mostly repeats.", "note": "This is one small glass. Its step scatters from glass to glass by 0.6 to 1.2 V, depending on the layer, so only the mean of many is a prediction. A state's shares are as our DFT code divides it among the atoms, and another division would give other shares.", "caution": "Some of these results are doubtful; see the notes after them.", "zero_of_the_shifts": "The blank only adds HfO₂ to HfO₂, which should shift nothing, yet its vacuum step lies 0.26 ± 0.05 V from that of the stack with no layer, for an unknown cause. So the zero of these shifts is unsure by about that much, and those from the blank were mostly more negative than the measured ones.", "threshold_shift_of_all_cells_V": {"mean": -0.447, "standard_error": 0.077, "cells": 127, "mean_from_the_stack_with_no_layer": -0.185}, "r2SCAN": {"vacuum_step_hafnia_less_silica_eV": -0.393, "slab_gap_eV": 2.145, "highest_filled_state_shares": {"O": 0.95, "Si": 0.0, "Hf": 0.05, "Mo": 0.0, "Pr": 0.0}, "lowest_empty_state_shares": {"O": 0.35, "Si": 0.0, "Hf": 0.03, "Mo": 0.61, "Pr": 0.0}, "threshold_shift_V": -1.282, "largest_force_left_eV_per_angstrom": 0.087, "dopants": {"Mo": {"effective_coordination_number": 4.15, "oxygen_bond_angstrom": 1.797, "share_of_its_oxygens_on_Si": 0.18, "share_of_its_oxygens_on_Hf": 0.41}, "Pr": {"effective_coordination_number": 5.62, "oxygen_bond_angstrom": 2.417, "share_of_its_oxygens_on_Si": 0.58, "share_of_its_oxygens_on_Hf": 0.21}}, "Si_O_Si_bridges": 41, "oxygens_on_one_Si": 14, "O_O_bonds": 0}, "structure_from_the_learned_potentials": {"cell_angstrom": [10.5, 10.5, 30.0], "elements": "O O O Si O O O Si Si Si O O O O Si O O O O O O O O O O Si Si O O O Si Si O Si O O Si O O O Si Si Si O Si O O Si O O O O O O O O Si O Si O O Si Si O Si O Si Si O Si O O O Hf O O Hf O O Hf O O O Hf O O Hf Hf Hf O O Hf Hf O O O Hf Hf O O O O O O O Hf O Hf Hf Hf O O O O O O O Hf O O Hf O O Hf O Hf O O O Hf Hf O Hf O O O O O O O O Hf Hf O O Mo O Pr O O O O O Mo O O O O O Mo Pr Pr O O O O Mo O O Pr", "tags": "10011101101011011000001010011010111000100000101001110010001011000011011122122111111212222111221121222212211112121222111122112111111121211222212111111111111111111111111111", "positions_angstrom": [[6.108, 6.61, 16.522], [8.244, 7.063, 5.072], [1.873, 1.411, 6.891], [3.717, 5.517, 10.971], [1.356, 4.204, 13.541], [2.523, 6.14, 10.007], [1.326, 9.439, 7.16], [6.69, 5.776, 10.874], [9.859, 2.682, 9.558], [7.905, 9.722, 8.368], [5.872, 5.294, 14.163], [9.821, 8.393, 6.35], [0.556, 2.651, 10.58], [3.354, 5.529, 12.543], [4.308, 3.884, 6.28], [0.417, 10.279, 11.169], [6.085, 2.524, 9.426], [9.495, 9.501, 8.697], [7.973, 9.884, 5.157], [5.726, 4.216, 5.557], [7.394, 2.097, 5.424], [3.8, 10.243, 7.386], [9.982, 6.918, 13.096], [7.485, 3.846, 7.474], [7.311, 5.728, 9.354], [7.238, 3.66, 5.861], [0.405, 1.994, 6.641], [8.709, 9.392, 12.753], [6.589, 4.366, 11.731], [1.698, 5.361, 7.627], [7.014, 1.352, 10.09], [2.68, 9.256, 8.008], [4.021, 4.002, 10.418], [1.963, 9.816, 11.075], [8.528, 1.863, 10.102], [7.784, 0.582, 7.487], [1.443, 4.853, 6.097], [3.001, 4.612, 5.586], [7.66, 2.557, 19.762], [8.394, 4.509, 5.082], [8.338, 4.94, 8.332], [3.43, 1.327, 7.281], [1.965, 6.646, 8.566], [0.536, 7.417, 8.623], [8.512, 6.405, 13.279], [4.382, 4.26, 7.884], [9.387, 4.241, 9.326], [0.031, 8.687, 7.753], [7.431, 8.528, 7.329], [2.448, 9.71, 9.524], [2.9, 0.17, 12.057], [9.441, 1.488, 13.355], [0.649, 3.451, 6.004], [0.347, 5.81, 5.293], [7.057, 10.219, 9.645], [4.195, 2.248, 6.193], [9.213, 5.822, 5.608], [9.158, 5.789, 7.235], [6.839, 4.271, 13.357], [9.852, 1.128, 5.76], [5.155, 6.324, 10.777], [3.268, 2.917, 15.969], [8.248, 0.815, 5.933], [3.086, 7.684, 7.948], [8.273, 8.459, 5.914], [10.147, 2.132, 8.036], [2.518, 5.198, 13.985], [4.615, 3.214, 9.147], [3.798, 1.894, 8.753], [6.126, 6.755, 14.863], [1.897, 8.286, 11.69], [7.599, 7.213, 14.368], [9.158, 1.045, 22.652], [5.234, 9.882, 23.353], [7.244, 4.319, 17.386], [3.96, 2.739, 24.55], [5.433, 6.202, 23.04], [10.306, 2.471, 20.802], [9.504, 7.979, 22.217], [1.225, 2.813, 19.012], [2.564, 2.464, 20.44], [7.999, 0.02, 18.436], [7.811, 9.543, 20.715], [2.854, 7.765, 24.297], [7.711, 1.966, 16.752], [1.066, 4.415, 22.857], [5.327, 2.669, 23.01], [7.788, 1.002, 24.188], [0.396, 6.411, 22.84], [10.356, 4.373, 18.948], [6.552, 2.743, 13.853], [6.032, 2.66, 18.098], [2.614, 4.418, 24.16], [3.414, 9.72, 24.745], [8.904, 3.816, 22.396], [7.202, 6.939, 21.988], [10.495, 2.613, 23.117], [3.774, 0.837, 20.409], [6.033, 8.15, 23.842], [6.882, 5.99, 24.538], [3.82, 4.322, 22.514], [6.348, 4.388, 22.633], [10.158, 7.79, 19.349], [8.748, 9.523, 24.15], [1.159, 8.36, 23.387], [0.881, 6.119, 19.599], [5.085, 4.163, 18.815], [1.036, 9.352, 19.119], [8.944, 4.028, 20.394], [8.009, 7.624, 23.712], [2.531, 9.64, 20.592], [9.156, 2.672, 24.67], [7.848, 5.593, 19.562], [1.483, 2.748, 24.722], [1.584, 6.174, 24.601], [1.138, 0.756, 23.182], [5.081, 9.566, 21.052], [8.441, 7.46, 20.449], [10.398, 1.494, 15.98], [9.958, 1.583, 18.522], [10.245, 9.852, 22.589], [3.887, 7.792, 22.639], [10.418, 10.192, 20.612], [1.76, 0.506, 16.532], [6.171, 0.059, 24.928], [3.967, 4.248, 20.437], [4.67, 8.326, 18.793], [2.802, 9.341, 16.152], [7.263, 7.788, 18.742], [3.623, 7.877, 20.546], [8.794, 0.894, 20.179], [8.554, 10.145, 15.541], [7.92, 4.316, 24.035], [4.909, 7.751, 14.676], [6.451, 0.941, 22.624], [1.842, 6.729, 21.24], [9.89, 5.826, 21.044], [6.681, 2.755, 24.518], [9.312, 6.048, 24.048], [3.837, 0.943, 22.674], [4.039, 6.03, 24.559], [6.24, 9.498, 19.322], [2.713, 1.138, 24.321], [0.216, 9.862, 17.349], [2.703, 1.664, 15.057], [9.49, 10.37, 13.962], [2.117, 2.801, 17.168], [3.622, 7.286, 16.84], [8.351, 4.801, 13.587], [2.166, 0.633, 18.557], [4.993, 2.503, 20.946], [2.331, 4.701, 19.279], [3.352, 4.353, 15.198], [9.042, 0.871, 16.989], [4.73, 2.557, 16.589], [5.274, 0.804, 18.914], [4.684, 6.141, 20.862], [5.017, 0.168, 13.963], [2.166, 7.6, 18.791], [5.358, 1.561, 13.039], [3.002, 8.81, 13.77], [1.329, 2.139, 12.653], [6.344, 1.1, 11.567], [0.727, 10.024, 14.218], [3.976, 2.502, 12.709], [7.742, 6.676, 11.768], [7.511, 6.032, 17.724], [8.981, 6.345, 16.983], [2.35, 6.645, 14.708], [10.079, 8.113, 11.218]]}, "structure_after_r2SCAN": {"cell_angstrom": [10.5, 10.5, 30.0], "elements": "O O O Si O O O Si Si Si O O O O Si O O O O O O O O O O Si Si O O O Si Si O Si O O Si O O O Si Si Si O Si O O Si O O O O O O O O Si O Si O O Si Si O Si O Si Si O Si O O O Hf O O Hf O O Hf O O O Hf O O Hf Hf Hf O O Hf Hf O O O Hf Hf O O O O O O O Hf O Hf Hf Hf O O O O O O O Hf O O Hf O O Hf O Hf O O O Hf Hf O Hf O O O O O O O O Hf Hf O O Mo O Pr O O O O O Mo O O O O O Mo Pr Pr O O O O Mo O O Pr", "tags": "10011101101011011000001010011010111000100000101001110010001011000011011122122111111212222111221121222212211112121222111122112111111121211222212111111111111111111111111111", "positions_angstrom": [[5.872, 6.643, 16.349], [8.244, 7.063, 5.072], [1.873, 1.411, 6.891], [3.744, 5.544, 10.938], [1.272, 4.317, 13.361], [2.53, 6.142, 9.991], [1.326, 9.439, 7.16], [6.714, 5.841, 10.823], [9.861, 2.684, 9.553], [7.905, 9.722, 8.368], [5.794, 5.39, 14.003], [9.821, 8.393, 6.35], [0.597, 2.687, 10.514], [3.359, 5.575, 12.49], [4.308, 3.884, 6.28], [0.406, 10.359, 11.106], [6.095, 2.513, 9.407], [9.495, 9.501, 8.697], [7.973, 9.884, 5.157], [5.726, 4.216, 5.557], [7.394, 2.097, 5.424], [3.8, 10.243, 7.386], [9.925, 7.099, 13.13], [7.485, 3.846, 7.474], [7.322, 5.782, 9.304], [7.238, 3.66, 5.861], [0.405, 1.994, 6.641], [8.687, 9.527, 12.56], [6.653, 4.425, 11.661], [1.698, 5.361, 7.627], [7.02, 1.354, 10.102], [2.68, 9.256, 8.008], [4.062, 4.027, 10.403], [1.944, 9.896, 11.031], [8.538, 1.856, 10.102], [7.784, 0.582, 7.487], [1.443, 4.853, 6.097], [3.001, 4.612, 5.586], [7.427, 2.546, 19.512], [8.394, 4.509, 5.082], [8.338, 4.94, 8.332], [3.43, 1.327, 7.281], [1.965, 6.646, 8.566], [0.536, 7.417, 8.623], [8.461, 6.556, 13.255], [4.382, 4.26, 7.884], [9.366, 4.241, 9.335], [0.031, 8.687, 7.753], [7.431, 8.528, 7.329], [2.454, 9.753, 9.501], [2.875, 0.27, 11.997], [9.403, 1.621, 13.178], [0.649, 3.451, 6.004], [0.347, 5.81, 5.293], [7.048, 10.225, 9.639], [4.195, 2.248, 6.193], [9.213, 5.822, 5.608], [9.158, 5.789, 7.235], [6.842, 4.375, 13.296], [9.852, 1.128, 5.76], [5.17, 6.365, 10.728], [3.091, 2.947, 15.8], [8.248, 0.815, 5.933], [3.086, 7.684, 7.948], [8.273, 8.459, 5.914], [10.147, 2.132, 8.036], [2.42, 5.292, 13.864], [4.63, 3.209, 9.142], [3.798, 1.894, 8.753], [5.989, 6.858, 14.705], [1.884, 8.368, 11.641], [7.463, 7.359, 14.264], [8.903, 1.021, 22.415], [4.979, 9.857, 23.116], [7.015, 4.309, 17.156], [3.705, 2.715, 24.314], [5.178, 6.178, 22.804], [10.066, 2.465, 20.583], [9.253, 7.959, 21.982], [0.992, 2.809, 18.835], [2.319, 2.451, 20.262], [7.789, 0.003, 18.204], [7.565, 9.537, 20.499], [2.599, 7.74, 24.06], [7.482, 1.948, 16.552], [0.811, 4.391, 22.621], [5.072, 2.645, 22.773], [7.533, 0.978, 23.952], [0.141, 6.387, 22.603], [10.113, 4.357, 18.719], [6.582, 2.855, 13.825], [5.818, 2.641, 17.91], [2.359, 4.394, 23.923], [3.16, 9.695, 24.509], [8.647, 3.791, 22.161], [6.954, 6.914, 21.75], [10.24, 2.589, 22.88], [3.512, 0.809, 20.169], [5.778, 8.126, 23.605], [6.627, 5.965, 24.301], [3.565, 4.298, 22.278], [6.093, 4.363, 22.396], [9.926, 7.78, 19.134], [8.493, 9.499, 23.914], [0.904, 8.335, 23.151], [0.64, 6.101, 19.364], [4.824, 4.137, 18.563], [0.797, 9.325, 18.895], [8.702, 4.02, 20.166], [7.754, 7.599, 23.475], [2.278, 9.588, 20.36], [8.901, 2.648, 24.433], [7.604, 5.579, 19.347], [1.228, 2.724, 24.486], [1.329, 6.149, 24.364], [0.883, 0.732, 22.945], [4.827, 9.544, 20.818], [8.196, 7.445, 20.226], [10.187, 1.554, 15.79], [9.733, 1.584, 18.311], [9.99, 9.828, 22.352], [3.632, 7.768, 22.402], [10.174, 10.182, 20.372], [1.558, 0.544, 16.36], [5.916, 0.035, 24.691], [3.727, 4.219, 20.208], [4.448, 8.304, 18.577], [2.667, 9.416, 16.031], [7.036, 7.777, 18.524], [3.387, 7.842, 20.318], [8.553, 0.876, 19.958], [8.376, 10.204, 15.282], [7.665, 4.291, 23.799], [4.79, 7.861, 14.489], [6.196, 0.916, 22.387], [1.595, 6.701, 21.004], [9.647, 5.806, 20.81], [6.426, 2.73, 24.282], [9.057, 6.024, 23.811], [3.582, 0.918, 22.438], [3.784, 6.006, 24.322], [6.005, 9.493, 19.1], [2.458, 1.114, 24.084], [0.018, 9.883, 17.116], [2.482, 1.735, 14.856], [9.427, 10.503, 13.795], [1.955, 2.779, 17.0], [3.44, 7.301, 16.649], [8.32, 4.958, 13.587], [1.936, 0.638, 18.392], [4.756, 2.472, 20.691], [2.087, 4.671, 19.067], [3.186, 4.431, 15.116], [8.834, 0.884, 16.776], [4.559, 2.529, 16.345], [5.021, 0.775, 18.679], [4.439, 6.112, 20.618], [4.968, 0.294, 13.979], [1.933, 7.559, 18.534], [5.371, 1.667, 13.051], [2.942, 8.986, 13.709], [1.296, 2.185, 12.608], [6.333, 1.141, 11.576], [0.663, 10.144, 14.111], [3.992, 2.587, 12.688], [7.765, 6.768, 11.69], [7.282, 6.015, 17.516], [8.747, 6.344, 16.77], [2.253, 6.746, 14.567], [10.092, 8.179, 11.189]]}, "notes_on_the_results": {"known_limit": "Where our DFT code holds a lanthanide's 4f shell in the core, it uses pslibrary's PAW files with an added f projector. That projector was set by agreement with VASP, so a repeat in VASP isn't wholly independent. "}, "run_times": ["melt and quench of 2 cells with the learned potential PET-MAD, 64 runs (170 atoms): 4,188 to 8,327 s each on 4 vCPUs (AMD EPYC).", "r²SCAN relaxation in our DFT code, 128 runs (170 atoms): 178 to 1,289 s each on 16 vCPUs (AMD EPYC, Intel Xeon).", "HSE06 single point in our DFT code, 4 runs (170 atoms): 519 to 1,327 s each on 16 vCPUs (AMD EPYC, Intel Xeon)."]}